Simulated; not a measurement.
{"material": "amorphous SiO₂/largely crystalline HfO₂ with an oxide layer of 75% Ti and 25% Hg", "family": "dipole layers between amorphous silica and largely crystalline hafnia", "design": {"dopant": "Ti", "codopant": "Hg", "share": 25}, "added_cations_1e14_per_cm2": {"Hg": 1.81, "Ti": 5.44}, "method": "Learned potentials made this structure. NEP89 quenched the two films, and PET-MAD relaxed them, and then, with every mass set to 25 u, melted the middle of the stack at 5000 K, held it at 3200 K for 4.5 ps, cooled it to 1400 K in 9 ps and then to 100 K, and relaxed it. r²SCAN at 500 eV (PAW, Γ point, dipole correction) then relaxed it for up to 12 steps, towards 0.12 eV/Å. Atoms tagged 0 stayed where the potentials put them, and those tagged 2 moved as one body. The undoped stacks' and crystalline oxides' values were calculated beforehand in the DFT code, with the same PAW files. A threshold shift is the vacuum step of a blank, which is the same stack with a layer of HfO₂, less this stack's.", "check_against_measurements": "This method missed its check: for six elements, differences between mean shifts were 0.32 V off, where 0.25 was allowed and predicting no change gives 0.44. That supports a large change's direction, and not its size. The other quantities are unchecked. No measured shift was compared for Hg. Measured with Ti alone, in other stacks: about +0.25 V for 1 nm of its oxide (Maeng et al., Applied Physics Letters 96, 082905, 2010).", "limits": "There is no silicon channel, gate metal or fixed charge, and the layer was put at the interface by hand. The potentials have no explicit long-range electrostatics. PET-MAD's energies favour large dipoles more than r²SCAN's do, so it probably exaggerates differences between layers. The slab's free faces can set its gap. The melt's height is fixed by an assumed volume for each oxide, which the added thickness mostly repeats.", "note": "This is one small glass. Its step scatters from glass to glass by 0.6 to 1.2 V, depending on the layer, so only the mean of many is a prediction. A state's shares are as the DFT code divides it among the atoms, and another division would give other shares.", "zero_of_the_shifts": "The blank only adds HfO₂ to HfO₂, which should shift nothing, yet its vacuum step lies 0.26 ± 0.05 V from that of the stack with no layer, for an unknown cause. So the zero of these shifts is unsure by about that much, and those from the blank were mostly more negative than the measured ones.", "threshold_shift_of_all_cells_V": {"mean": -0.39, "standard_error": 0.068, "cells": 112, "mean_from_the_stack_with_no_layer": -0.12}, "r2SCAN": {"vacuum_step_hafnia_less_silica_eV": -1.52, "slab_gap_eV": 3.029, "highest_filled_state_shares": {"O": 0.91, "Si": 0.0, "Hf": 0.02, "Ti": 0.03, "Hg": 0.03}, "lowest_empty_state_shares": {"O": 0.25, "Si": 0.0, "Hf": 0.02, "Ti": 0.57, "Hg": 0.16}, "threshold_shift_V": 0.092, "largest_force_left_eV_per_angstrom": 0.061, "dopants": {"Hg": {"effective_coordination_number": 2.08, "oxygen_bond_angstrom": 2.033, "share_of_its_oxygens_on_Si": 0.25, "share_of_its_oxygens_on_Hf": 0.25}, "Ti": {"effective_coordination_number": 4.52, "oxygen_bond_angstrom": 1.894, "share_of_its_oxygens_on_Si": 0.12, "share_of_its_oxygens_on_Hf": 0.67}}, "Si_O_Si_bridges": 46, "oxygens_on_one_Si": 4, "O_O_bonds": 0}, "structure_from_the_learned_potentials": {"cell_angstrom": [10.5, 10.5, 29.0], "elements": "O Si Si Si O O O Si O O O Si Si O Si O Si Si Si O Si O O Si O O O Si Si O O O O O Si O O Si O O Si O O O O Si O O Si O O O O Si O Si O O O Si Si O O Si O O O O O O O O O O O O O O O Hf O O O Hf O O O Hf O O Hf O Hf O O O O Hf O O O Hf O O Hf O O Hf Hf Hf O O O Hf O Hf O O O O O Hf Hf Hf Hf O O O Hf Hf O O Hf O O O Hf Hf Hf O Hf O O O O O Ti O O Ti Ti Ti O O O O O O Hg Ti O O O O Ti Hg", "tags": "0011110000011011100100011010011000111010011111001101010011111000110111101221211111121212122121112112222112212112212122121212211112221222112122211111111111111111111111", "positions_angstrom": [[3.377, 3.662, 5.88], [4.443, 4.417, 6.864], [6.88, 6.201, 9.09], [3.569, 0.216, 12.307], [7.317, 7.195, 12.923], [5.22, 3.962, 13.224], [4.053, 10.207, 8.329], [3.452, 9.07, 7.326], [10.32, 10.194, 5.693], [0.429, 7.787, 6.977], [9.6, 4.135, 7.191], [3.282, 7.65, 12.832], [4.893, 0.498, 9.476], [0.727, 4.237, 5.236], [5.566, 2.407, 13.64], [5.173, 2.116, 9.626], [0.508, 7.195, 11.272], [1.226, 7.245, 8.325], [0.24, 4.218, 8.31], [2.7, 4.892, 13.101], [5.361, 7.169, 6.808], [0.87, 9.965, 8.148], [9.397, 2.346, 5.203], [8.064, 7.787, 11.633], [0.629, 1.116, 10.164], [4.699, 8.564, 6.422], [7.825, 1.466, 10.834], [9.644, 3.925, 5.604], [10.428, 0.563, 8.824], [1.872, 7.612, 12.03], [9.057, 10.297, 9.284], [4.219, 6.012, 6.741], [7.773, 5.666, 7.836], [6.551, 6.678, 5.816], [0.736, 1.458, 11.754], [4.049, 4.156, 10.967], [10.131, 3.764, 9.709], [0.819, 9.331, 6.648], [4.494, 1.343, 13.025], [2.749, 7.837, 8.163], [1.814, 3.294, 6.083], [7.727, 6.898, 10.278], [1.977, 0.646, 12.413], [1.646, 6.677, 20.134], [7.112, 2.046, 13.214], [4.14, 4.902, 12.395], [6.019, 4.172, 6.471], [0.948, 5.666, 8.421], [7.741, 10.472, 10.196], [6.38, 10.385, 9.34], [9.992, 1.498, 7.57], [9.68, 7.861, 11.889], [1.41, 1.772, 5.672], [4.959, 3.737, 9.706], [2.364, 9.515, 6.197], [7.235, 5.285, 6.326], [2.963, 7.256, 14.386], [0.973, 3.058, 11.839], [0.642, 7.73, 9.757], [10.334, 4.077, 11.291], [8.384, 2.109, 12.202], [4.112, 3.984, 8.388], [5.928, 7.349, 8.336], [10.37, 1.303, 5.989], [6.189, 4.824, 9.69], [0.337, 4.847, 14.529], [1.483, 3.366, 7.681], [7.627, 9.329, 11.338], [4.029, 0.11, 10.78], [8.918, 3.642, 11.998], [4.374, 6.546, 12.258], [8.346, 4.826, 5.21], [7.707, 3.739, 17.854], [3.39, 5.295, 21.98], [10.389, 0.044, 21.977], [0.017, 4.25, 17.799], [6.888, 7.822, 21.79], [6.975, 6.57, 18.279], [8.975, 5.786, 16.291], [3.479, 2.88, 19.645], [5.275, 9.218, 19.857], [1.444, 9.23, 19.942], [9.774, 1.214, 12.532], [10.39, 3.821, 23.366], [10.392, 6.877, 18.194], [8.638, 2.527, 23.737], [1.632, 3.99, 19.8], [1.639, 1.158, 22.259], [0.191, 2.257, 15.51], [5.138, 7.78, 23.745], [3.39, 3.82, 23.362], [3.346, 9.955, 18.694], [5.141, 1.157, 22.259], [5.531, 4.142, 16.816], [5.058, 6.745, 20.079], [3.295, 7.101, 18.179], [3.388, 2.568, 21.776], [5.206, 0.058, 18.231], [5.068, 1.487, 20.141], [1.643, 4.967, 23.796], [3.389, 0.042, 21.974], [8.639, 6.413, 22.277], [1.638, 2.527, 23.73], [1.796, 9.176, 16.727], [1.643, 5.568, 18.426], [8.64, 10.224, 23.793], [10.39, 5.297, 21.984], [6.961, 8.111, 19.677], [10.388, 9.077, 23.372], [1.478, 0.088, 18.463], [10.423, 1.408, 18.259], [5.139, 2.526, 23.732], [10.382, 2.572, 21.778], [8.707, 5.473, 18.362], [5.14, 4.966, 23.795], [10.253, 8.137, 19.793], [10.38, 7.824, 21.791], [8.636, 7.781, 23.752], [8.775, 4.032, 19.934], [6.888, 2.57, 21.777], [7.092, 9.634, 18.181], [8.639, 1.16, 22.262], [6.874, 2.851, 19.636], [5.141, 6.409, 22.273], [6.891, 3.819, 23.365], [8.479, 1.4, 19.915], [8.648, 9.278, 20.02], [1.754, 1.456, 20.064], [3.614, 8.008, 16.251], [3.389, 9.075, 23.369], [6.891, 5.295, 21.982], [1.64, 10.222, 23.79], [10.429, 2.872, 19.626], [5.138, 10.222, 23.791], [1.636, 7.781, 23.744], [8.641, 4.968, 23.797], [5.069, 5.732, 18.154], [3.425, 8.271, 19.826], [6.889, 9.075, 23.371], [6.211, 1.792, 17.994], [1.639, 6.41, 22.274], [6.89, 0.042, 21.977], [3.387, 7.82, 21.788], [8.69, 6.697, 20.136], [3.48, 1.86, 17.802], [8.239, 1.091, 16.803], [4.074, 3.161, 16.542], [4.972, 6.652, 16.378], [3.334, 4.445, 18.03], [7.128, 2.627, 16.473], [8.668, 0.203, 18.396], [0.368, 8.04, 16.599], [5.258, 4.055, 19.619], [2.809, 3.923, 15.531], [0.284, 5.596, 11.444], [4.738, 9.576, 16.531], [5.457, 2.239, 15.271], [10.16, 9.418, 18.004], [8.089, 6.48, 14.626], [2.03, 5.353, 14.73], [8.273, 3.395, 15.284], [9.951, 8.75, 15.252], [3.77, 9.211, 12.912], [1.594, 6.494, 16.354], [9.964, 3.846, 15.822], [10.178, 0.323, 15.244]]}, "structure_after_r2SCAN": {"cell_angstrom": [10.5, 10.5, 29.0], "elements": "O Si Si Si O O O Si O O O Si Si O Si O Si Si Si O Si O O Si O O O Si Si O O O O O Si O O Si O O Si O O O O Si O O Si O O O O Si O Si O O O Si Si O O Si O O O O O O O O O O O O O O O Hf O O O Hf O O O Hf O O Hf O Hf O O O O Hf O O O Hf O O Hf O O Hf Hf Hf O O O Hf O Hf O O O O O Hf Hf Hf Hf O O O Hf Hf O O Hf O O O Hf Hf Hf O Hf O O O O O Ti O O Ti Ti Ti O O O O O O Hg Ti O O O O Ti Hg", "tags": "0011110000011011100100011010011000111010011111001101010011111000110111101221211111121212122121112112222112212112212122121212211112221222112122211111111111111111111111", "positions_angstrom": [[3.377, 3.662, 5.88], [4.443, 4.417, 6.864], [6.885, 6.207, 9.092], [3.601, 0.209, 12.312], [7.381, 7.156, 12.947], [5.228, 3.926, 13.255], [4.053, 10.207, 8.329], [3.452, 9.07, 7.326], [10.32, 10.194, 5.693], [0.429, 7.787, 6.977], [9.6, 4.135, 7.191], [3.322, 7.622, 12.827], [4.918, 0.499, 9.462], [0.727, 4.237, 5.236], [5.598, 2.38, 13.675], [5.228, 2.114, 9.563], [0.537, 7.17, 11.282], [1.226, 7.245, 8.325], [0.24, 4.218, 8.31], [2.725, 4.862, 13.122], [5.361, 7.169, 6.808], [0.87, 9.965, 8.148], [9.397, 2.346, 5.203], [8.099, 7.763, 11.646], [0.632, 1.096, 10.172], [4.699, 8.564, 6.422], [7.848, 1.435, 10.853], [9.644, 3.925, 5.604], [10.428, 0.563, 8.824], [1.895, 7.572, 12.061], [9.061, 10.284, 9.278], [4.219, 6.012, 6.741], [7.773, 5.666, 7.836], [6.551, 6.678, 5.816], [0.761, 1.439, 11.76], [4.085, 4.095, 10.982], [10.139, 3.754, 9.708], [0.819, 9.331, 6.648], [4.518, 1.3, 13.096], [2.749, 7.837, 8.163], [1.814, 3.294, 6.083], [7.738, 6.892, 10.285], [2.007, 0.629, 12.416], [1.718, 6.68, 20.171], [7.137, 2.032, 13.226], [4.16, 4.859, 12.403], [6.019, 4.172, 6.471], [0.948, 5.666, 8.421], [7.758, 10.444, 10.209], [6.389, 10.346, 9.366], [9.992, 1.498, 7.57], [9.713, 7.841, 11.896], [1.41, 1.772, 5.672], [4.98, 3.725, 9.692], [2.364, 9.515, 6.197], [7.235, 5.285, 6.326], [3.046, 7.251, 14.397], [0.999, 3.039, 11.831], [0.674, 7.723, 9.773], [10.354, 4.056, 11.29], [8.413, 2.082, 12.216], [4.112, 3.984, 8.388], [5.928, 7.349, 8.336], [10.37, 1.303, 5.989], [6.187, 4.834, 9.689], [0.387, 4.874, 14.588], [1.483, 3.366, 7.681], [7.667, 9.308, 11.358], [4.064, 0.171, 10.788], [8.945, 3.614, 12.003], [4.396, 6.503, 12.247], [8.346, 4.826, 5.21], [7.821, 3.7, 17.894], [3.47, 5.301, 22.027], [10.468, 0.05, 22.024], [0.096, 4.251, 17.837], [6.968, 7.828, 21.837], [7.05, 6.55, 18.34], [8.988, 5.738, 16.33], [3.566, 2.893, 19.698], [5.364, 9.216, 19.91], [1.514, 9.231, 19.997], [9.806, 1.2, 12.551], [10.47, 3.827, 23.413], [10.47, 6.869, 18.213], [8.718, 2.534, 23.784], [1.706, 4.006, 19.84], [1.719, 1.164, 22.307], [0.282, 2.272, 15.562], [5.218, 7.786, 23.792], [3.47, 3.826, 23.41], [3.43, 9.993, 18.791], [5.221, 1.163, 22.307], [5.631, 4.117, 16.898], [5.125, 6.75, 20.122], [3.373, 7.119, 18.218], [3.468, 2.575, 21.823], [5.292, 0.048, 18.285], [5.152, 1.5, 20.187], [1.723, 4.974, 23.844], [3.469, 0.048, 22.021], [8.719, 6.419, 22.324], [1.718, 2.533, 23.778], [1.91, 9.188, 16.802], [1.722, 5.573, 18.464], [8.719, 10.23, 23.841], [10.47, 5.303, 22.031], [7.046, 8.11, 19.724], [10.468, 9.083, 23.419], [1.564, 0.084, 18.534], [10.496, 1.396, 18.337], [5.219, 2.532, 23.779], [10.462, 2.579, 21.826], [8.781, 5.468, 18.395], [5.22, 4.972, 23.842], [10.332, 8.125, 19.833], [10.46, 7.83, 21.838], [8.716, 7.787, 23.799], [8.856, 4.039, 19.987], [6.968, 2.576, 21.824], [7.173, 9.612, 18.228], [8.718, 1.166, 22.309], [6.957, 2.846, 19.684], [5.221, 6.415, 22.32], [6.97, 3.826, 23.412], [8.547, 1.396, 19.97], [8.735, 9.279, 20.068], [1.839, 1.473, 20.112], [3.698, 7.986, 16.278], [3.469, 9.082, 23.416], [6.971, 5.302, 22.029], [1.72, 10.229, 23.838], [10.511, 2.882, 19.676], [5.218, 10.228, 23.839], [1.716, 7.787, 23.791], [8.721, 4.974, 23.845], [5.14, 5.736, 18.208], [3.506, 8.283, 19.874], [6.969, 9.081, 23.418], [6.318, 1.767, 18.044], [1.719, 6.416, 22.321], [6.97, 0.048, 22.024], [3.467, 7.826, 21.836], [8.778, 6.696, 20.177], [3.594, 1.886, 17.856], [8.335, 1.057, 16.834], [4.158, 3.174, 16.585], [5.054, 6.636, 16.42], [3.417, 4.456, 18.089], [7.21, 2.603, 16.518], [8.748, 0.202, 18.451], [0.47, 8.082, 16.641], [5.349, 4.058, 19.673], [2.902, 3.979, 15.586], [0.304, 5.574, 11.452], [4.792, 9.563, 16.599], [5.529, 2.24, 15.31], [10.235, 9.408, 18.037], [8.153, 6.46, 14.653], [2.089, 5.371, 14.756], [8.352, 3.354, 15.313], [10.08, 8.773, 15.28], [3.808, 9.184, 12.868], [1.69, 6.517, 16.382], [10.025, 3.856, 15.869], [10.244, 0.347, 15.298]]}, "run_times": ["melt and quench of 2 cells with the learned potential PET-MAD, 64 runs (166 atoms): 3,304 to 5,383 s each on 4 vCPUs (AMD EPYC, Intel Xeon).", "r²SCAN relaxation, 123 runs (166 atoms): 114 to 1,283 s each on 16 vCPUs (AMD EPYC, Intel Xeon).", "HSE06 single point, 4 runs (166 atoms): 434 to 530 s each on 16 vCPUs (AMD EPYC)."]}